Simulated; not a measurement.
{"formula": "Sr2ZnO3", "space_group": "Pnma", "property": "point defect", "of": {"defect": "O vacancy", "site": ["O", "4c", 0.1655, 0.25, 0.7667]}, "method": {"name": "HSE06 supercell at one k-point, with the atoms held where r²SCAN left them after a search in PBEsol, and corrected for its size", "program": "VASP 6.6.1, with our DFT code for the band gap and the permittivities, and pydefect 0.10.1 for the correction", "known_error": "Seven anion vacancies' levels were 0.5 eV from measured ones on average."}, "notes": ["The remaining notes are on the crystal's structure and ground state.", "The gap in r²SCAN is typically 20 to 30% too narrow, by our tests."], "caution": "Some of these results are doubtful; see the notes after them.", "values": {"host_band_gap_eV": 4.3, "stable_charges": [2, 1, 0], "further_charges_may_be_stable": true, "transition_levels": [{"charges": "+2/+1", "above_valence_band_eV": 2.59, "below_conduction_band_eV": 1.7}, {"charges": "+1/0", "above_valence_band_eV": 3.01, "below_conduction_band_eV": 1.28}]}, "structure": {"cell": {"a": 7.222, "b": 3.485, "c": 13.917}, "sites": [["Sr", "4c", 0.0912, 0.25, 0.2175], ["Sr", "4c", 0.2196, 0.25, 0.9514], ["Zn", "4c", 0.1121, 0.25, 0.6248], ["O", "4c", 0.0197, 0.25, 0.4], ["O", "4c", 0.1655, 0.25, 0.7667], ["O", "4c", 0.363, 0.25, 0.5711]], "relaxed_in": "r²SCAN", "starting_structure": "a guess, made by putting other elements into another crystal's structure, and relaxing or resizing it with learned potentials"}, "ground_state": {"method": "r²SCAN", "program": "our DFT code", "energy_above_hull_meV_per_atom": 6, "magnetic_order": "none"}, "notes_on_the_results": {"notes": ["Charges from +2 to 0 were calculated, in a supercell of 96 atoms whose images lie 10.0 Å apart. There, at one mean-value k-point, away from Γ, VASP relaxed seven defect structures with PBEsol, and then, with r²SCAN, the best at each charge that the defect held. A relaxation stops, often at its first step in the second functional, once it is predicted to gain under 4 meV more in the first or 8 meV in the second, and that gain is counted. One that runs out of steps may have up to 50 meV left. The size correction (after Kumagai and Oba) uses a static permittivity of 12.6 to 13.7 by axis. Of three sites it is on the one that is lowest at a charge of +2, by 0.44 and 0.50 eV in PBEsol. Its other charges were started only there, and on another site its levels may differ.", "VASP then ran HSE06 on three of the defect's structures and on the perfect cell, with the atoms held. Those are the states that were stable in r²SCAN or might become so, and the hybrid hasn't tested any other charge. The valence-band top is the perfect cell's highest level, moved by r²SCAN's step from its k-point to the true top, and the gap of 4.3 eV is HSE06's by our DFT code.", "As the Fermi level rises through the gap, the defect's charge seems to go from +2 to +1, then 0. (+2/+1) lies 2.59 eV above the valence-band top and 1.70 eV below the conduction-band bottom. (+1/0) lies 3.01 eV above the valence-band top and 1.28 eV below the conduction-band bottom. No negative state was found to be stable in the gap.", "Counting from the valence-band top, the study from r²SCAN's energies, in the same gap, has (+2/+1) at 2.56 eV; (+1/0) at 3.00 eV.", "At a charge of +2, its nearest Zn (at first 2.01 Å away) moves about 0.7 Å outwards. At a charge of +1, with one unpaired electron and 48% of the atoms' spin on one Zn and two O, its nearest Zn (at first 2.01 Å away) moves about 0.05 Å outwards. At a charge of 0, its nearest Zn (at first 2.01 Å away) moves about 0.35 Å inwards.", "No run was made at a negative charge, since the search stops where PBEsol shows no level of the defect's own for more electrons, so such a state isn't ruled out.", "The study in r²SCAN has these doubts, which the hybrid hasn't tested. A separate search, for the crystal's neutral vacancies, which our DFT code relaxed from a learned potential's guesses, found this defect lower, with a formation energy at the valence-band top of 1.64 eV at a charge of 0, though perhaps on another site. So a stable charge or a level may be missing or wrong here.", "HSE06 often makes so wide a gap too narrow, by a few tenths of an eV or, in the widest, by over 2 eV, so levels may lie further from one edge or both than is given, and one just inside the true gap may be missed."]}, "run_times": {"this_property": ["Our DFT code, r²SCAN single point (24 atoms, 30 k-points): 18 s on 4 vCPUs (AMD EPYC).", "Our DFT code, HSE06 single point (24 atoms, 24 k-points): 64 s on 16 vCPUs (AMD EPYC).", "Our DFT code, r²SCAN single point with band energies (24 atoms, 72 k-points, bands at 4 k-points): 26 s on 4 vCPUs (AMD EPYC).", "Our DFT code, r²SCAN DFPT Γ-point phonons, permittivity and Born charges with their ground state (24 atoms, 30 k-points, further k-points of its own for the field's response): 78 s on 16 vCPUs (AMD EPYC).", "pydefect, finite-size charge corrections, 10 runs: 2 to 3 s each on 4 vCPUs, summing to 23 s.", "Its runs, timed or not, include those on the perfect crystal, and the semilocal search for the defect's structures."]}}